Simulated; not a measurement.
{"material": "amorphous Zn₅₃Sn₄₇ oxide", "nominal_atomic_percent": {"O": 59.51, "Sn": 19.03, "Zn": 21.46}, "how_its_cells_were_made": "The learned potential PET-MAD-S 1.6 cooled 6 melts of about 100 atoms (starting temperature 3300 to 3800 K) at 74 to 84 K/ps, with its pressure corrected to DFT's, to 45% of their starting temperature, and then to 300 K in a few ps. VASP, in r²SCAN+rVV10 without spin, then relaxed each glass's atoms and volume at 0 K. Springs kept the hot anions from pairing. So fast a quench leaves more disorder than a real glass has, and the composition may really crystallise or unmix.", "cell": "Number 3 of 6. One cell's values scatter about the glass's.", "atoms_in_the_cell": {"O": 59, "Sn": 19, "Zn": 21}, "structure": {"method": "A learned potential's quench, last relaxed in r²SCAN+rVV10 by our DFT code.", "cubic_cell_side_angstrom": 10.641, "positions_angstrom": {"O": [[3.24, 9.9, 7.88], [6.01, 3.13, 2.37], [4.86, 7.62, 3.74], [0.84, 1.22, 5.69], [8.23, 4.18, 4.6], [2.54, 8.65, 5.61], [1.53, 9.09, 0.61], [8.94, 3.32, 1.58], [10.36, 5.95, 9.2], [2.79, 8.95, 2.92], [2.53, 4.91, 8.72], [6.06, 10.48, 7.78], [8.17, 8.57, 1.85], [3.75, 2.28, 8.25], [2.96, 5.61, 2.94], [10.16, 0.37, 1.28], [6.43, 2.44, 9.96], [5.29, 4.78, 8.66], [7.18, 0.41, 1.41], [2.41, 3.8, 5.97], [7.7, 5.72, 7.79], [7.06, 8.24, 10.02], [8.94, 3.38, 9.36], [9.21, 1.5, 3.87], [1.42, 1.09, 2.96], [1.63, 8.21, 8.84], [0.73, 3.58, 3.41], [0.0, 6.07, 1.24], [9.71, 8.43, 10.11], [5.17, 5.81, 1.04], [3.99, 6.14, 6.45], [3.66, 3.83, 0.18], [1.34, 6.58, 6.69], [5.26, 8.71, 6.02], [8.48, 8.48, 7.58], [5.16, 10.62, 3.22], [3.6, 3.04, 3.59], [2.56, 1.3, 10.63], [5.16, 8.32, 1.21], [9.99, 4.34, 6.31], [4.32, 7.46, 8.9], [7.53, 7.13, 5.32], [8.07, 9.62, 4.69], [0.76, 0.25, 8.65], [8.71, 0.33, 9.36], [2.61, 6.57, 0.48], [10.44, 9.14, 3.68], [9.02, 1.07, 6.68], [0.79, 3.49, 0.62], [3.57, 0.73, 5.33], [10.06, 6.59, 4.45], [7.88, 5.7, 10.5], [0.07, 9.36, 6.38], [6.62, 1.45, 4.89], [4.49, 10.38, 10.24], [7.56, 6.3, 2.73], [5.48, 4.9, 4.7], [0.76, 3.05, 8.36], [7.01, 2.84, 7.29]], "Sn": [[6.79, 7.12, 1.09], [9.92, 10.63, 5.06], [8.09, 2.51, 5.62], [8.67, 9.99, 0.46], [4.06, 5.7, 9.93], [5.59, 6.77, 5.39], [2.97, 7.71, 7.37], [9.7, 4.6, 0.13], [2.34, 10.14, 9.73], [0.81, 7.35, 10.45], [8.48, 7.13, 8.99], [0.98, 4.76, 7.32], [4.03, 9.46, 4.47], [7.12, 4.09, 8.85], [2.17, 2.99, 9.73], [10.45, 2.1, 2.24], [2.11, 2.17, 4.56], [3.68, 7.32, 2.12], [8.68, 7.84, 3.7]], "Zn": [[5.13, 1.94, 3.84], [7.21, 1.17, 8.47], [4.64, 1.7, 9.95], [7.25, 2.38, 1.09], [3.99, 4.06, 7.34], [10.14, 4.66, 4.32], [7.23, 0.25, 3.43], [1.69, 10.5, 6.81], [5.23, 10.24, 1.36], [5.46, 9.09, 9.1], [9.95, 9.6, 8.21], [3.5, 4.87, 4.68], [7.11, 9.33, 6.47], [0.73, 7.84, 5.24], [8.58, 5.7, 6.07], [4.42, 0.72, 7.15], [1.11, 9.88, 2.34], [1.44, 4.91, 2.01], [9.99, 1.72, 8.46], [4.33, 4.02, 1.97], [6.84, 4.59, 3.31]]}}, "density": {"method": "The volume that VASP's r²SCAN+rVV10 gave after the learned potential's quench.", "known_error": "It was 4% from the measured density (root mean square) in 45 oxide glasses and dense films.", "g_per_cm3": 6.3}, "thermal_conductivity": {"method": "Calculated by the harmonic theory of Allen and Feldman, in r²SCAN+rVV10 without spin, by our plane-wave PAW DFT code. That relaxed the cell's atoms again at its volume, to 0.003 eV/Å, and found its force constants by perturbation theory, at 500 eV and Γ. They were interpolated to 4×4×4 wavevectors, with the long-ranged forces of the Born charges. A mode's diffusivity sums its couplings to the others by the heat flux, and we gave that sum's delta function a Gaussian's standard deviation of 1 meV, which is four spacings of the lower half of the modes. The modes have Bose–Einstein statistics, and the structure is frozen at every temperature. Anharmonicity, the long free paths of sound waves, any electrons' heat and a film's interfaces are left out.", "known_error": "It usually reads low, and it failed its check on films. For about 55 bulk oxide glasses at room temperature, it gave a median 0.8 of the measured value, and 0.65 to 1.1 for eight in ten. About a quarter of those were measured as diffusivities, which we multiplied by our own heat capacities. For 19 oxide and nitride films the median was 0.8 too, but that range was 0.5 to 1.6, and it predicted the changes between one laboratory's films no better than assuming none. In–Zn and In–Ga–Zn oxides read 0.45 to 0.75, and no oxide of Hf or Zr could be checked. Other temperatures are nearly unchecked, and the cold values can be much lower still, as Si₃N₄'s was at 100 K.", "cautions": ["Some of these results are doubtful; see the notes after them."], "at_300_k_w_per_m_k": 0.841, "along_x_y_and_z_at_300_k_w_per_m_k": [0.857, 0.851, 0.816], "by_temperature_w_per_m_k": {"100 K": 0.472, "150 K": 0.622, "200 K": 0.724, "250 K": 0.793, "300 K": 0.841, "400 K": 0.899, "500 K": 0.93, "600 K": 0.949}, "notes_on_the_results": {"cautions": ["In this cell, the Bragg reflections are near or over our limit for a glass, so there may be some crystalline order."]}}, "dielectric_response": {"method": "Perturbation theory in r²SCAN+rVV10 by our DFT code, on a shifted 2×2×2 mesh, with the ions' part from the harmonic modes at Γ. One soft mode can dominate that part in a cell.", "known_error": "These weren't themselves checked against measurements. In 356 oxide cells both constants were a median 2% above those of a method in VASP, whose static constant erred by about 25% against measured oxides. That one was 1.6 to 1.8 times too high for five of nine films with much La or Zr, and only 0.4 to 0.6 of the four highest measured constants, those of Nb₂O₅, SrTa₂O₆, LaLuO₃ and a bismuth borate.", "electronic_dielectric_constant": 4.27, "static_dielectric_constant": 15.2, "mean_born_charges_e": {"O": -2.07, "Sn": 3.99, "Zn": 2.2}}, "run_times": ["r²SCAN+rVV10 relaxation, perturbation theory with a field and Allen–Feldman sums in our DFT code (99 atoms): 562 s on 16 vCPUs (AMD EPYC)."]}